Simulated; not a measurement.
{"formula": "B13C2", "space_group": "R-3m", "property": "surface energy and work function", "of": {"face": "(0 0 0 1)", "termination": "half a plane of B, with 3 B at 0.65 Å beneath it as cut"}, "method": {"name": "r²SCAN on a slab", "program": "dft", "known_error": "In our r²SCAN tests, work functions were 0.2 eV too low on average and up to 0.7 (37 faces of 16 crystals), and five elements' mean surface energies within 21% of measurement; compounds' are untested."}, "notes": ["The surface stress is rough: in our test on one face of a metal, it went from 0.8 to 1.9 N/m with the mesh and the thickness.", "The cut leaves half of one plane on each side, and a face that ends in a whole plane can have very different values.", "The cut breaks 10.9 B–B (1.76 Å) and 3.6 B–C (1.44 Å) bonds per nm², for the two new faces together.", "The slab is bare and stoichiometric. A learned potential (PET-OMat) chose its cut and starting positions, from which r²SCAN relaxed it. A reconstruction may have been missed, and no other thickness was tried."], "caution": "Some of these results are doubtful; see the notes after them.", "values": {"surface_energy_J_per_m2": 2.54, "work_function_eV": 5.26, "tensile_surface_stress_averaged_over_directions_N_per_m": 1.8, "outer_atoms_move_out_from_slab_middle_A": {"B": -0.42}}, "structure": {"cell": {"a": 5.646, "c": 12.092}, "sites": [["B", "3a", 0, 0, 0], ["B", "18h", 0.1054, 0.8946, 0.3869], ["B", "18h", 0.1616, 0.8384, 0.1418], ["C", "6c", 0, 0, 0.1189]], "relaxed_in": "r²SCAN", "starting_structure": "a calculated one from the Materials Project", "slab": {"atoms": 90, "thickness_A": 12.1, "surface_cell": {"a": 5.65, "b": 9.78, "gamma": 90.0}}}, "ground_state": {"method": "r²SCAN", "program": "dft", "energy_above_hull_meV_per_atom": 0, "magnetic_order": "none"}, "notes_on_the_results": {"notes": ["Relaxing moves B atoms by up to 1.3 Å, so the values are of a face that has rearranged, and may no longer end as it was cut.", "Another cut of this face gives 3.39 J/m²."]}, "run_times": {"this_property": ["The learned potential PET-OMat, screening and relaxations of candidate slabs, 3 runs (at most 112 atoms): from 1.9 min (1 face) to 6.1 min (12 faces) on 16 vCPUs (AMD EPYC), summing to 11 min.", "r²SCAN relaxation in a fixed cell, 5 runs (cell with vacuum): from 19 s (45 atoms, 49 k-points, 5 steps) to 6.6 min (90 atoms, 35 k-points, 16 steps) on 16 vCPUs (AMD EPYC), summing to 17 min.", "r²SCAN single point, 10 runs: from 5 s (45 atoms, 100 k-points, cell with vacuum) to 89 s (90 atoms, 70 k-points, cell with vacuum) on 16 vCPUs, summing to 6.2 min.", "Together these used 9.2 vCPU-hours.", "These runs were for 5 cuts of its faces together."]}}